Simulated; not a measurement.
{"formula": "GdNi3", "space_group": "R-3m", "property": "magnetic ground state among collinear orders", "method": {"name": "r²SCAN", "program": "dft", "known_error": "On metals of V to Ni other than oxides and halides in our tests, it told rightly whether a magnet has a net moment or is an antiferromagnet in 82 of 96, made strong magnets' net moments 14% too large on average, and gave moments to 13 of 22 that have no magnetic order. Its competing phases and elements may have used one too. Put on one zero, their energies agreed within 0.13 meV per atom in nine of ten, but about one magnetic run in fifty ended in another state."}, "notes": ["The moments are spins alone, and a site's is that within a sphere whose radius is about 0.4 of its atom's shortest bond.", "A label such as Gd1 counts that element's sites, in the structure's order.", "The polarisation is averaged over about 0.1 eV.", "In our tests r²SCAN made most magnetic metals' net moments too large, a few by over half. A weak moment can be several times too large, and even a large one may not be real."], "caution": "Some of these results are doubtful; see the notes after them.", "values": {"magnetic_order": "ferrimagnetic", "kind_of_order_is_decided_in_this_method": true, "net_moment_μB_per_formula_unit": 6.54, "magnetisation_T": 1.34, "site_moments_μB": {"Gd1": 7.13, "Gd2": 7.14, "Ni1": -0.2, "Ni2": -0.44, "Ni3": -0.35}, "spin_polarisation_at_fermi_level_percent": 37, "list_of_orders": [{"order": "the ground state's order (spins opposed in none of the Ni3–Ni3 pairs at 4.39 Å, none of the Gd2–Gd2 pairs at 3.17 Å, none of the Gd1–Gd2 pairs at 3.35 Å and all of the Gd2–Ni3 pairs at 2.84 Å)", "energy_meV_per_magnetic_atom": 0}, {"order": "spins opposed in all of the Ni3–Ni3 pairs at 4.39 Å, all of the Gd2–Gd2 pairs at 3.17 Å, none of the Gd1–Gd2 pairs at 3.35 Å and all of the Gd2–Ni3 pairs at 2.84 Å", "energy_meV_per_magnetic_atom": 21}, {"order": "spins opposed in none of the Ni3–Ni3 pairs at 4.39 Å, all of the Gd2–Gd2 pairs at 3.17 Å, half of the Gd1–Gd2 pairs at 3.35 Å and half of the Gd2–Ni3 pairs at 2.84 Å", "energy_meV_per_magnetic_atom": 31}]}, "measured": ["The measured magnetic order is ferrimagnetic, at low temperature (quoted by Kwiecień and Chełkowska, Molecular Physics Reports, 2004).", "The measured net moment is about 6.55 μB per formula unit (quoted by Kwiecień and Chełkowska, Molecular Physics Reports, 2004).", "A real order can be non-collinear, or repeat over a longer distance than any of the few arrangements that are calculated.", "A measured moment includes the orbital part, which a calculation without spin–orbit coupling leaves out.", "Measured: net moment 1.64 μB/atom (roughly).", "Measured: saturation moment per atom 1.637 μB.", "Measured: saturation moment per atom 1.655 μB (polycrystal, 2 K, SQUID hysteresis loops).", "Measured: saturation moment per atom 1.64 μB (probably not fully saturated)."], "structure": {"cell": {"a": 4.949, "c": 24.212}, "sites": [["Gd", "3a", 0, 0, 0], ["Gd", "6c", 0, 0, 0.1384], ["Ni", "3b", 0, 0, 0.5], ["Ni", "6c", 0, 0, 0.3331], ["Ni", "18h", 0.1663, 0.8337, 0.2524]], "relaxed_in": "r²SCAN", "starting_structure": "a measured one from the Crystallography Open Database"}, "ground_state": {"method": "r²SCAN", "program": "dft", "energy_above_hull_meV_per_atom": 0}, "notes_on_the_results": {"notes": ["By their coarse meshes of k-points, the list's energies can be several meV off.", "This is the lowest state found from 79 collinear starts. The list's distances and energies, per Gd, are from rougher runs with fewer k-points, on the structure relaxed from parallel spins. Some spins of a parallel start turned over by themselves, so there is no relaxed parallel state to compare with. One of the rougher runs did end with its spins parallel (0.2 μB on Ni), at +47 on the list's scale. The list leaves out further states, from +36 up."]}}